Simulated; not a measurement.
{"material": "amorphous Zr₅₅Nb₂₅Al₂₀ oxide", "nominal_atomic_percent": {"Al": 6.61, "Nb": 8.26, "O": 66.94, "Zr": 18.18}, "how_its_cells_were_made": "The learned potential PET-MAD-S 1.6 cooled 6 melts of about 99 atoms (starting temperature 3500 to 4300 K) at 78 to 95 K/ps, with its pressure corrected to DFT's, to 45% of their starting temperature, and then to 300 K in a few ps. VASP, in r²SCAN+rVV10 without spin, then relaxed each glass's atoms and volume at 0 K. Springs kept the hot anions from pairing. So fast a quench leaves more disorder than a real glass has, and the composition may really crystallise or unmix.", "cells": 6, "density": {"method": "The volume that VASP's r²SCAN+rVV10 gave after the learned potential's quench.", "known_error": "It was 4% from the measured density (root mean square) in 45 oxide glasses and dense films.", "g_per_cm3": 4.97}, "thermal_conductivity": {"method": "Calculated by the harmonic theory of Allen and Feldman, in r²SCAN+rVV10 without spin, by our plane-wave PAW DFT code. That relaxed each cell's atoms again at its volume, to 0.003 eV/Å, and found its force constants by perturbation theory, at 500 eV and Γ. They were interpolated to 4×4×4 wavevectors, with the long-ranged forces of the Born charges. A mode's diffusivity sums its couplings to the others by the heat flux, and we gave that sum's delta function a Gaussian's standard deviation of 1.2 to 1.3 meV, which is four spacings of the lower half of the modes. The modes have Bose–Einstein statistics, and the structure is frozen at every temperature. Anharmonicity, the long free paths of sound waves, any electrons' heat and a film's interfaces are left out.", "known_error": "It usually reads low, and it failed its check on films. For about 55 bulk oxide glasses at room temperature, it gave a median 0.8 of the measured value, and 0.65 to 1.1 for eight in ten. About a quarter of those were measured as diffusivities, which we multiplied by our own heat capacities. For 19 oxide and nitride films the median was 0.8 too, but that range was 0.5 to 1.6, and it predicted the changes between one laboratory's films no better than assuming none. In–Zn and In–Ga–Zn oxides read 0.45 to 0.75, and no oxide of Hf or Zr could be checked. Other temperatures are nearly unchecked, and the cold values can be much lower still, as Si₃N₄'s was at 100 K.", "numerical_tests": "In tests on three to fourteen oxide cells each, other k-points, a higher cutoff or HSE06 moved the value at 300 K by under 2%. Twice the atoms moved Al₂O₃'s by 2%, and SiO₂'s by −1 ± 8%. VASP's force constants, with our own sum, agreed within 3% in two cells.", "cautions": ["Some of these results are doubtful; see the notes after them."], "at_300_k_w_per_m_k": 1.01, "its_standard_error_over_the_cells": 0.01, "by_cell_at_300_k_w_per_m_k": {"1": 1.05, "2": 0.994, "3": 0.995, "4": 0.991, "5": 1.03, "6": 0.987}, "thermal_diffusivity_at_300_k_mm2_per_s": 0.409, "by_temperature_w_per_m_k": {"100 K": 0.468, "150 K": 0.673, "200 K": 0.823, "250 K": 0.93, "300 K": 1.01, "400 K": 1.1, "500 K": 1.16, "600 K": 1.19}, "notes_on_the_results": {"cautions": ["In cell 6, some interpolated modes away from Γ are imaginary, and are left out."]}}, "minimum_thermal_conductivity": {"method": "Cahill and Pohl's formula, for comparison, with the speeds of sound from Voigt's averages of VASP's r²SCAN+rVV10 elastic constants. For those a learned potential proposed how the ions follow a strain.", "known_error": "For about 75 oxides and nitrides, the value at 300 K was a median 1.0 times the measured one, and 0.7 to 1.6 for eight in ten. Such cells' Young's moduli average about a fifth under the measured ones, so the speeds are probably a tenth low.", "longitudinal_and_transverse_speeds_km_per_s": [6.02, 3.16], "at_300_k_w_per_m_k": 1.1, "at_high_temperature_w_per_m_k": 1.3}, "thermodynamics": {"method": "Our harmonic sums over the same r²SCAN+rVV10 modes of our DFT code, at constant volume.", "known_error": "They weren't checked against measurements. They leave out anharmonicity, expansion, the glass transition and the configurational entropy.", "heat_capacity_j_per_g_k": {"100 K": 0.183, "150 K": 0.293, "200 K": 0.381, "250 K": 0.447, "300 K": 0.496, "400 K": 0.56, "500 K": 0.596, "600 K": 0.619}, "vibrational_entropy_at_300_k_j_per_k_and_mole_of_atoms": 17.6, "zero_point_energy_mev_per_atom": 73.5}, "vibrations": {"method": "Our sums over the same harmonic r²SCAN+rVV10 modes and Allen–Feldman diffusivities of our DFT code, with the cells pooled. A participation ratio is 1 where all atoms share a mode's energy equally.", "known_error": "They weren't checked against measurements. In four cells of various glasses, VASP's wavenumbers agreed within about 5 cm⁻¹ (root mean square). So small a cell describes the lowest band poorly, and overstates a localised mode's participation ratio.", "columns": ["per cent of the modes", "their mean diffusivity in mm²/s", "per cent of the conductivity at 300 K", "their mean participation ratio at Γ", "per cent of the infrared intensity at Γ, by the Born charges of every cell"], "by_wavenumber_per_cm": {"0 to 50": [0.8, 1.564, 4.1, 0.17, 0.1], "50 to 100": [4.8, 0.69, 10.8, 0.29, 0.7], "100 to 150": [7.8, 0.523, 13.3, 0.32, 1.6], "150 to 200": [8.6, 0.471, 12.8, 0.38, 3.4], "200 to 250": [9.0, 0.433, 11.8, 0.44, 5.8], "250 to 300": [8.8, 0.393, 10.0, 0.46, 8.7], "300 to 350": [8.0, 0.35, 7.7, 0.45, 10.6], "350 to 400": [7.5, 0.33, 6.4, 0.43, 10.0], "400 to 450": [7.2, 0.305, 5.3, 0.39, 10.1], "450 to 500": [6.9, 0.297, 4.5, 0.37, 11.2], "500 to 550": [6.1, 0.284, 3.5, 0.33, 9.1], "550 to 600": [5.3, 0.268, 2.6, 0.29, 8.2], "600 to 650": [4.2, 0.292, 2.0, 0.29, 5.9], "650 to 700": [3.6, 0.313, 1.7, 0.29, 4.8], "700 to 750": [3.3, 0.33, 1.4, 0.27, 3.2], "750 to 800": [3.0, 0.311, 1.1, 0.23, 2.2], "800 to 850": [2.4, 0.218, 0.6, 0.18, 1.7], "850 to 900": [1.8, 0.188, 0.3, 0.12, 1.8], "900 to 950": [0.7, 0.101, 0.1, 0.04, 0.7], "950 to 1000": [0.3, 0.041, 0.0, 0.03, 0.3]}}, "dielectric_response": {"method": "Perturbation theory in r²SCAN+rVV10 by our DFT code, on a shifted 2×2×2 mesh, with the ions' part from the harmonic modes at Γ. One soft mode can dominate that part in a cell, so these are medians over every cell.", "known_error": "These weren't themselves checked against measurements. In 356 oxide cells both constants were a median 2% above those of a method in VASP, whose static constant erred by about 25% against measured oxides. That one was 1.6 to 1.8 times too high for five of nine films with much La or Zr, and only 0.4 to 0.6 of the four highest measured constants, those of Nb₂O₅, SrTa₂O₆, LaLuO₃ and a bismuth borate.", "electronic_dielectric_constant": 4.51, "static_dielectric_constant": 20.9, "mean_born_charges_e": {"Al": 3.14, "Nb": 5.84, "O": -2.46, "Zr": 5.21}}, "run_times": ["r²SCAN+rVV10 relaxation, perturbation theory with a field and Allen–Feldman sums in our DFT code, 6 runs (97 to 103 atoms): 421 to 511 s each on 16 vCPUs (AMD EPYC)."]}